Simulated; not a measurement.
{"what": "The passage of one Cs atom through graphene with a divacancy whose 4 rim atoms are replaced by N and O in turn.", "series": ["Metals through graphene with a divacancy whose 4 rim atoms are replaced by N and O in turn (the metal changes)", "Cs through openings in graphene (the opening changes)"], "method": "Plane-wave PAW DFT in our DFT code, with a smooth cutoff about 540 eV, Gaussian smearing of 0.05 eV, a dipole correction and a search for lower electronic states at each minimum and top. Structures, and every value that names no other method, are from r²SCAN+rVV10 on a shifted 2×2 k-mesh, at its own lattice constant. The values of HSE06+rVV10, rev-vdW-DF2, RPBE are single points at those structures, and not their own minima or saddles. HSE06's rVV10 has our DFT code's own fitted damping. RPBE has no dispersion. Each value under energies includes the change that r²SCAN+rVV10 gave on a shifted 4×4 k-mesh. The periodic cell is neutral, with one guest, and the sheet free-standing, with no substrate, metal film or field. Energies are static, with no zero-point or thermal terms, and with collinear spin and no spin–orbit coupling.", "search": "The learned potential PET-MAD-S 1.6 proposed the structures: it dropped the atom on up to ten spots of each face (or of one, where they're alike) and put it at 16 random places in the sheet, all within 2.5 Å of the defect's middle, and relaxed 15 ways through, of which 2 had their minima relaxed in DFT. The minima and tops given here were then relaxed in r²SCAN+rVV10, with every atom free and the cell fixed, the tops by a climbing elastic band. The atom was also dropped into the widest channel in r²SCAN+rVV10 itself. The path is the lowest over all those hops, which may be joined through copies by symmetry. Hops that looked far lower than the highest weren't climbed. No path was tried on which the atom stays behind in place of one of the sheet's, so a lower route may exist.", "lab_check": "The barriers are unchecked, as we found no measured one for a metal's passage through a known opening. Against related measurements, mostly on supported sheets or bulk crystals, r²SCAN+rVV10 missed two of our marks. Taking a top under the free atom's energy plus 0.3 eV as passable, it gave 4 of 5 reported outcomes (3 of them inferred with DFT's help), but not the only one that was blocked, Au at bilayer silica. For K on graphene it gave a binding 46% (0.46 eV) stronger, and a height just over 7% lower, than those on graphite, against marks of 25% and 7%. It met our marks on 6 bond lengths in graphene's holes (1.2% off on average; 4 are EXAFS fits of N-doped carbon powders) and on adatoms' sites and magnetism (5 of 6 right, but not Co's site).", "known_errors": "The search can miss a lower path or minimum. A second one, with other random starts and twice the effort, moved 5 of 58 random cases' barriers by over 0.1 eV: one down by 0.4 eV (53%), and four up by 8 to 14%. Another learned potential led DFT to a barrier over 0.1 eV lower in 2 of 27 (by 4 to 5%), and to such a deeper minimum in 1 of 28 (by 7% of its binding). Cells about twice as large moved 10 barriers by 0.05 eV on average (1.5% of their mean, but 45% of the smallest), and their binding energies by up to 7%, though the cases that depend most on the k-mesh weren't among them. In 4 cases VASP, on the same structures, differed by up to 0.02 eV in the barrier (at most 8%) and up to 0.13 eV in the binding energy (29% of that one).", "definitions": "A minimum counts if the guest has pulled none of the sheet's atoms from its place and lies within 3.3 Å of the defect's axis, or else only where no other was found. A landing is the lowest such one that an atom dropped from that side relaxed into, which can lie within the sheet, or at which the proposed paths stopped at over 0.5 Å from the middle on that side, if the way from there has the same top. A barrier is the path's top over that landing, so it leaves out the energy to get away again afterwards. The binding energy is the free atom's and the empty sheet's, less that of the deepest minimum that counts, which needn't lie on the path. A height is over the sheet's middle plane, as that lies about the atom. The solid metal is bcc Cs.", "empty_sheet": {"cell": "C66O2N2", "unstrained_lattice_constant_A": 2.455, "faces_are_alike": true, "widest_straight_channel_radius_to_the_nuclei_A": 1.89, "buckling_A": 0.01, "cell_moment_muB": {"r²SCAN+rVV10": 0.0, "HSE06+rVV10": 0.0, "rev-vdW-DF2": 0.0, "RPBE": 0.0}, "work_function_of_the_upper_face_eV": 4.34, "about": "This is the lowest form that was found from starts near the plain cut. One whose atoms have hopped to other sites could be lower.", "largest_move_as_the_opening_relaxed_A": 0.11}, "free_atom_moment_muB": {"r²SCAN+rVV10": 1.0, "HSE06+rVV10": 1.0, "rev-vdW-DF2": 1.0, "RPBE": 1.0}, "energies": {"barrier_from_above_eV": {"r²SCAN+rVV10": 6.37, "HSE06+rVV10": 6.57, "rev-vdW-DF2": 6.1, "RPBE": 5.91}, "binding_energy_eV": {"r²SCAN+rVV10": 2.76, "HSE06+rVV10": 2.68, "rev-vdW-DF2": 2.48, "RPBE": 1.89}, "top_over_the_free_atom_eV": {"r²SCAN+rVV10": 3.62, "HSE06+rVV10": 3.9, "rev-vdW-DF2": 3.61, "RPBE": 4.02}, "deepest_minimum_over_the_solid_metal_eV": {"r²SCAN+rVV10": -1.98}, "top_over_the_solid_metal_eV": {"r²SCAN+rVV10": 4.39}, "deepest_minimum_over_an_adatom_on_the_perfect_sheet_eV": {"r²SCAN+rVV10": -1.01, "HSE06+rVV10": -1.03, "rev-vdW-DF2": -0.95, "RPBE": -0.79}, "top_over_an_adatom_on_the_perfect_sheet_eV": {"r²SCAN+rVV10": 5.36, "HSE06+rVV10": 5.55, "rev-vdW-DF2": 5.15, "RPBE": 5.12}}, "agreement": {"barrier_from_above": "The 4 functionals span 0.66 eV (10% of r²SCAN+rVV10's value), and agree on the sign.", "binding_energy": "The 4 functionals span 0.87 eV (32% of r²SCAN+rVV10's value), and agree on the sign.", "top_over_the_free_atom": "The 4 functionals span 0.41 eV (11% of r²SCAN+rVV10's value), and agree on the sign."}, "rates": {"about": "log₁₀ of the passages a second of an atom at the upper landing, by Arrhenius's law with an assumed, and not calculated, attempt frequency of 10¹³ per second. It leaves out getting away on the far side, and the atom's leaving by easier ways.", "at_100_C": {"r²SCAN+rVV10": -73.0, "HSE06+rVV10": -75.7, "rev-vdW-DF2": -69.4, "RPBE": -66.8, "spread_in_decades": 8.9}, "at_400_C": {"r²SCAN+rVV10": -34.7, "HSE06+rVV10": -36.2, "rev-vdW-DF2": -32.7, "RPBE": -31.2, "spread_in_decades": 4.9}}, "landing_from_above": {"height_A": 2.29, "nearest_neighbours_A": {"N": [2.94, 2.94], "O": [2.98, 2.98]}, "guest_hirshfeld_moment_muB": 0.0, "guest_bader_charge_e": 0.9, "largest_move_of_a_sheet_atom_A": 0.08, "cell_moment_muB": {"r²SCAN+rVV10": 0.0, "HSE06+rVV10": 0.0, "rev-vdW-DF2": 0.0, "RPBE": 0.0}, "work_function_of_the_upper_face_eV": 2.77}, "top_of_the_path": {"height_A": 0.2, "nearest_neighbours_A": {"N": [2.5, 2.58], "C": [2.62, 2.68, 2.81, 3.11, 3.15, 3.16, 3.3, 3.38], "O": [2.71, 2.86]}, "guest_hirshfeld_moment_muB": 0.13, "guest_bader_charge_e": 0.88, "sheet_bonds_opened": ["C–O from 1.37 to 3.54 Å"], "largest_move_of_a_sheet_atom_A": 2.61, "cell_moment_muB": {"r²SCAN+rVV10": 1.0, "HSE06+rVV10": 1.0, "rev-vdW-DF2": 1.0, "RPBE": 1.0}, "work_function_of_the_upper_face_eV": 4.26, "energy_of_bending_the_sheet_alone_eV": 5.34}, "path": {"about": "From above to below, in r²SCAN+rVV10, without the finer mesh. Energies count from the landing from above, and the images' include the smearing's entropy.", "steps": [{"minimum_eV": 0.0, "height_A": 2.29, "nearest_neighbours_A": {"N": [2.94, 2.94], "O": [2.98, 2.98]}}, {"hop": "climbed", "top_eV": 6.45, "images_height_A": [2.29, 2.27, 2.32, 2.04, 0.2, -1.72, -2.38, -2.37, -2.29], "images_eV": [0.0, 0.21, 2.61, 3.75, 6.45, 3.7, 2.32, 0.37, 0.0], "images_cell_moment_muB": [0.0, 0.0, 1.0, 1.0, 1.0, 1.0, 1.0, 0.0, 0.0]}, {"minimum_eV": 0.0, "height_A": -2.29, "nearest_neighbours_A": {"N": [2.94, 2.94], "O": [2.98, 2.98]}}], "crosses_this_far_from_the_axis_A": 0.7, "higher_paths_tops_eV": [7.97]}, "structures": {"about": "Cartesian positions in Å, from r²SCAN+rVV10, of the guest and of 24 of the sheet's atoms about its way.", "cell": [[14.728, 0.0, 0.0], [-7.364, 12.755, 0.0], [0.0, 0.0, 14.0]], "empty": ["C -1.78 2.49 0.00", "O -0.57 1.84 0.00", "C -1.82 3.90 0.00", "O 0.57 -1.84 0.00", "C 1.78 -2.49 0.00", "N 1.84 0.41 0.00", "C 2.99 -0.27 0.00", "C 0.62 2.51 0.00", "C 1.84 1.75 0.00", "C -0.61 4.62 0.00", "C 0.63 3.90 0.00", "C 2.97 -1.73 0.00", "C 4.28 0.38 0.00", "C 3.06 2.50 0.00", "C 4.29 1.79 0.00", "C -4.28 -0.38 0.00", "C -3.06 -2.50 0.00", "C -2.99 0.27 0.00", "N -1.84 -0.41 0.00", "C -4.23 2.45 0.00", "C -2.97 1.73 0.00", "C -0.63 -3.90 0.00", "C -1.84 -1.75 0.00", "C -0.62 -2.51 0.00"], "landing_from_above": ["Cs 0.01 0.02 2.32", "C -1.79 2.50 0.02", "O -0.57 1.84 0.03", "C -1.82 3.90 0.01", "O 0.57 -1.84 0.05", "C 1.79 -2.50 0.04", "N 1.84 0.41 0.06", "C 3.00 -0.28 0.02", "C 0.63 2.52 0.01", "C 1.84 1.76 0.00", "C -0.60 4.63 0.00", "C 0.63 3.91 -0.01", "C 2.98 -1.73 0.04", "C 4.28 0.37 -0.02", "C 3.07 2.50 -0.03", "C 4.30 1.79 -0.03", "C -4.28 -0.37 -0.01", "C -3.07 -2.50 -0.01", "C -3.00 0.28 0.03", "N -1.84 -0.41 0.08", "C -4.24 2.45 0.01", "C -2.98 1.73 0.03", "C -0.63 -3.91 0.01", "C -1.85 -1.76 0.03", "C -0.63 -2.52 0.03"], "top_of_the_path": ["Cs -0.20 0.69 -0.16", "C -1.99 2.53 0.36", "O 0.15 2.35 -2.46", "C -1.84 3.84 -0.05", "O 0.58 -1.84 0.39", "C 1.78 -2.47 0.04", "N 2.14 0.48 -1.22", "C 3.08 -0.26 -0.62", "C 0.92 2.68 -1.56", "C 2.15 1.84 -1.18", "C -0.60 4.53 -0.39", "C 0.68 3.90 -0.72", "C 2.95 -1.72 -0.28", "C 4.33 0.38 -0.31", "C 3.20 2.54 -0.60", "C 4.36 1.80 -0.30", "C -4.37 -0.40 0.54", "C -3.13 -2.54 0.52", "C -3.13 0.25 0.79", "N -2.04 -0.48 1.07", "C -4.33 2.45 0.43", "C -3.09 1.73 0.60", "C -0.66 -3.90 0.37", "C -1.92 -1.80 0.74", "C -0.67 -2.51 0.52"]}, "run_times": ["relaxation with r²SCAN+rVV10 in our DFT code (2 atoms): 4 s on 8 vCPUs (AMD EPYC).", "starting structures, relaxed by the learned potential PET-MAD-S 1.6 (70 atoms): 54 s on 4 vCPUs (AMD EPYC).", "r²SCAN+rVV10 relaxations in our DFT code, with searches for lower electronic states, 7 runs (70 to 71 atoms): 152 to 764 s each on 16 vCPUs (AMD EPYC, Intel Xeon).", "a search for resting places and paths, by the learned potential PET-MAD-S 1.6 (71 atoms): 775 s on 8 vCPUs (AMD EPYC).", "r²SCAN+rVV10 climbing elastic band in our DFT code, with a search for lower electronic states at its top, 3 runs (71 atoms): 366 to 3,659 s each on 16 vCPUs (AMD EPYC, AMD EPYC 9755).", "single points in our DFT code, with searches for lower electronic states, by r²SCAN+rVV10, rev-vdW-DF2, RPBE, 4 runs (1 to 71 atoms): 75 to 816 s each on 16 vCPUs (AMD EPYC, AMD EPYC 9755).", "HSE06+rVV10 single point in our DFT code, started from r²SCAN+rVV10's, with searches for lower electronic states, 3 runs (1 to 71 atoms): 16 to 32 s each on one H100.", "single points in our DFT code, with searches for lower electronic states, by r²SCAN+rVV10 (70 atoms): 361 s on 16 vCPUs (Intel Xeon).", "HSE06+rVV10 single point in our DFT code, started from r²SCAN+rVV10's, with searches for lower electronic states (70 atoms): 43 s on one H200.", "r²SCAN+rVV10 relaxation of the solid metal in our DFT code (1 atoms): 62 s on 8 vCPUs (Intel Xeon)."]}